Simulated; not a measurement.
{"material": "In(101) on NbO(110) (niobium monoxide structure)", "family": "metal films on metallic oxides", "design": {"metal": "In(101)", "substrate": "NbO(110)"}, "interface": "In(101) on NbO(110) (niobium monoxide structure)", "metal_structure": "body-centred tetragonal", "model": "A clean film on a clean face, at 0 K. It is strained to a common cell with at least six of its atoms to a layer, and never to a smaller one or a multiple of that, even where the two lattices match, so it usually meets the face at many different sites. The work of adhesion is the work to part them, or twice the metal's surface energy if that is less. The contact angle follows from it by the Young–Dupré equation.", "method": "r²SCAN+rVV10 with PAW at 450 eV, in the DFT code. The learned potential PET-MAD searched for the face's reconstruction and the film's placing, and DFT relaxed the lowest that it found, with the ceramic's lower half held and the film's outer layers rigid. There is no dipole correction. Each material's crystal and surface energy, and an insulator's band edges, were calculated once beforehand, and aren't among this design's timed runs.", "check_against_measurements": {"summary": "No measurement of wetting was found for these crystals, so the values are unchecked. On insulating oxides and halides, the same method's changes were 0.73 J/m² off, against 0.84 for predicting none.", "properties": {}}, "caution": "Some of these results are doubtful; see the notes after them.", "work_of_adhesion_J_per_m2": 1.03, "work_to_part_J_per_m2": 2.12, "work_to_part_before_sides_relax_J_per_m2": 2.31, "work_to_part_by_PET_MAD_J_per_m2": 1.67, "given_back_as_sides_relax_J_per_m2": {"film": 0.13, "ceramic": 0.06}, "contact_angle_degrees": 0, "metal_surface_energy_J_per_m2": 0.52, "ceramic_surface_energy_mean_of_both_faces_J_per_m2": 2.82, "first_layer_above_highest_ceramic_atom_angstrom": 2.08, "first_layer_to_nearest_ceramic_atom": {"In–Nb": {"least_angstrom": 2.88, "mean_angstrom": 2.95, "film_atoms": 8, "film_atoms_near_the_least": 8, "near_means_within_angstrom": 0.35}, "In–O": {"least_angstrom": 2.46, "mean_angstrom": 2.86, "film_atoms": 8, "film_atoms_near_the_least": 4, "near_means_within_angstrom": 0.35}}, "in_the_top_angstrom_of_a_cell_of_the_bare_face": "1 Nb and 1 O", "area_angstrom2": 75.1, "film_principal_strains": [0.0114, -0.0223], "angle_as_laid_between_film_shortest_in_plane_bond_and_face_shortest_repeat_degrees": 0.0, "k_mesh": [4, 2, 1], "crystals": ["NbO is indexed in Pm-3m, with a = 4.208 Å, as DFT relaxed it. It started from the Crystallography Open Database's entry 1010410, which PET-MAD relaxed first."], "structure_relaxed_by_PET_MAD": {"cell_angstrom": [[-5.952, 0.0, 0.0], [0.0, -12.625, 0.0], [0.0, 0.0, 28.719]], "elements": ["Nb", "Nb", "Nb", "Nb", "Nb", "Nb", "O", "O", "O", "O", "O", "O", "Nb", "Nb", "Nb", "O", "O", "O", "Nb", "Nb", "Nb", "Nb", "Nb", "Nb", "O", "O", "O", "O", "O", "O", "Nb", "Nb", "Nb", "O", "O", "O", "Nb", "Nb", "Nb", "Nb", "Nb", "Nb", "O", "O", "O", "O", "O", "O", "Nb", "Nb", "Nb", "O", "O", "O", "In", "In", "In", "In", "In", "In", "In", "In", "In", "In", "In", "In", "In", "In", "In", "In", "In", "In", "In", "In", "In", "In", "In", "In", "In", "In", "In", "In", "In", "In", "In", "In"], "positions_angstrom": [[-4.476, -6.314, 5.609], [-4.476, -2.105, 5.609], [-4.476, -10.522, 5.609], [-1.476, -6.312, 5.612], [-1.476, -2.103, 5.612], [-1.476, -10.52, 5.612], [-1.502, -8.418, 5.503], [-1.502, -4.209, 5.503], [-1.502, -0.0, 5.503], [-4.45, -8.418, 5.5], [-4.45, -4.209, 5.5], [-4.45, -0.001, 5.5], [-2.976, -8.418, 6.93], [-2.976, -4.21, 6.93], [-2.976, -0.001, 6.93], [-5.951, -6.314, 7.029], [-5.951, -2.105, 7.029], [-5.951, -10.522, 7.029], [-1.488, -6.313, 8.488], [-1.488, -2.104, 8.488], [-1.488, -10.521, 8.488], [-4.464, -6.313, 8.488], [-4.464, -2.104, 8.488], [-4.464, -10.521, 8.488], [-4.464, -8.417, 8.488], [-4.464, -4.208, 8.488], [-4.464, 0.0, 8.488], [-1.488, -8.417, 8.488], [-1.488, -4.208, 8.488], [-1.488, 0.0, 8.488], [-0.001, -8.402, 9.987], [-0.001, -4.212, 9.98], [-0.001, -0.021, 9.995], [-2.975, -6.309, 9.958], [-2.971, -2.102, 9.966], [-2.978, -10.522, 9.98], [-4.43, -6.29, 11.544], [-4.406, -2.113, 11.558], [-4.437, -10.531, 11.587], [-1.525, -6.324, 11.554], [-1.501, -2.094, 11.56], [-1.564, -10.514, 11.598], [-1.467, -8.419, 11.482], [-1.435, -4.21, 11.474], [-1.448, -12.614, 11.501], [-4.539, -8.41, 11.506], [-4.476, -4.203, 11.461], [-4.511, -12.637, 11.502], [-3.01, -8.348, 12.9], [-2.944, -4.25, 12.907], [-2.98, -0.032, 12.937], [-0.002, -6.286, 12.743], [-0.002, -2.134, 12.748], [0.002, -10.512, 12.762], [-4.7, -8.769, 15.242], [-7.454, -6.966, 14.922], [-4.693, -11.86, 15.1], [-7.772, -10.349, 14.686], [-4.317, -14.942, 14.671], [-7.407, -13.36, 15.261], [-4.515, -5.718, 14.796], [-7.304, -16.48, 15.266], [-2.86, -7.131, 17.78], [-5.834, -5.611, 17.626], [-2.792, -10.296, 17.693], [-5.863, -8.733, 17.904], [-2.856, -13.477, 17.911], [-5.807, -11.893, 17.863], [-2.873, -16.627, 17.905], [-5.749, -15.051, 17.56], [-4.329, -7.124, 20.52], [-7.304, -5.546, 20.52], [-4.329, -10.28, 20.52], [-7.304, -8.702, 20.52], [-4.329, -13.437, 20.52], [-7.304, -11.859, 20.52], [-4.329, -16.593, 20.52], [-7.304, -15.015, 20.52], [-3.144, -8.702, 23.219], [-6.12, -7.124, 23.219], [-3.144, -11.859, 23.219], [-6.12, -10.28, 23.219], [-3.144, -15.015, 23.219], [-6.12, -13.437, 23.219], [-3.144, -5.546, 23.219], [-6.12, -16.593, 23.219]]}, "structure_relaxed_by_DFT": {"cell_angstrom": [[-5.952, 0.0, 0.0], [0.0, -12.625, 0.0], [0.0, 0.0, 28.719]], "elements": ["Nb", "Nb", "Nb", "Nb", "Nb", "Nb", "O", "O", "O", "O", "O", "O", "Nb", "Nb", "Nb", "O", "O", "O", "Nb", "Nb", "Nb", "Nb", "Nb", "Nb", "O", "O", "O", "O", "O", "O", "Nb", "Nb", "Nb", "O", "O", "O", "Nb", "Nb", "Nb", "Nb", "Nb", "Nb", "O", "O", "O", "O", "O", "O", "Nb", "Nb", "Nb", "O", "O", "O", "In", "In", "In", "In", "In", "In", "In", "In", "In", "In", "In", "In", "In", "In", "In", "In", "In", "In", "In", "In", "In", "In", "In", "In", "In", "In", "In", "In", "In", "In", "In", "In"], "positions_angstrom": [[-4.476, -6.314, 5.609], [-4.476, -2.105, 5.609], [-4.476, -10.522, 5.609], [-1.476, -6.312, 5.612], [-1.476, -2.103, 5.612], [-1.476, -10.52, 5.612], [-1.502, -8.418, 5.503], [-1.502, -4.209, 5.503], [-1.502, -0.0, 5.503], [-4.45, -8.418, 5.5], [-4.45, -4.209, 5.5], [-4.45, -0.001, 5.5], [-2.976, -8.418, 6.93], [-2.976, -4.21, 6.93], [-2.976, -0.001, 6.93], [-5.951, -6.314, 7.029], [-5.951, -2.105, 7.029], [-5.951, -10.522, 7.029], [-1.488, -6.313, 8.488], [-1.488, -2.104, 8.488], [-1.488, -10.521, 8.488], [-4.464, -6.313, 8.488], [-4.464, -2.104, 8.488], [-4.464, -10.521, 8.488], [-4.464, -8.417, 8.488], [-4.464, -4.208, 8.488], [-4.464, 0.0, 8.488], [-1.488, -8.417, 8.488], [-1.488, -4.208, 8.488], [-1.488, 0.0, 8.488], [-0.001, -8.426, 9.973], [0.003, -4.21, 9.963], [0.004, 0.006, 9.971], [-2.974, -6.309, 9.954], [-2.969, -2.111, 9.952], [-2.964, -10.522, 9.974], [-4.438, -6.28, 11.525], [-4.421, -2.117, 11.518], [-4.423, -10.524, 11.558], [-1.497, -6.318, 11.526], [-1.475, -2.104, 11.52], [-1.519, -10.512, 11.583], [-1.465, -8.421, 11.482], [-1.448, -4.212, 11.47], [-1.458, -12.619, 11.47], [-4.496, -8.41, 11.482], [-4.47, -4.201, 11.448], [-4.474, -12.633, 11.461], [-2.994, -8.313, 12.868], [-2.946, -4.196, 12.869], [-2.964, -0.088, 12.876], [-0.0, -6.293, 12.768], [-0.001, -2.124, 12.754], [0.038, -10.574, 12.811], [-4.587, -8.801, 15.372], [-7.227, -7.15, 14.95], [-4.994, -11.733, 14.792], [-8.078, -10.471, 14.614], [-4.38, -14.887, 14.646], [-7.392, -13.542, 15.242], [-4.349, -5.858, 14.752], [-7.163, -16.669, 15.25], [-3.025, -7.112, 17.642], [-5.946, -5.581, 17.632], [-2.921, -10.378, 17.614], [-6.136, -8.702, 17.796], [-3.079, -13.495, 17.717], [-5.96, -11.825, 17.681], [-3.046, -16.626, 17.692], [-5.869, -15.03, 17.564], [-4.845, -7.153, 20.239], [-7.82, -5.575, 20.239], [-4.845, -10.31, 20.239], [-7.82, -8.731, 20.239], [-4.845, -13.466, 20.239], [-7.82, -11.888, 20.239], [-4.845, -16.622, 20.239], [-7.82, -15.044, 20.239], [-3.66, -8.731, 22.938], [-6.636, -7.153, 22.938], [-3.66, -11.888, 22.938], [-6.636, -10.31, 22.938], [-3.66, -15.044, 22.938], [-6.636, -13.466, 22.938], [-3.66, -5.575, 22.938], [-6.636, -16.622, 22.938]]}, "work_of_adhesion_is_capped": "The calculated work to part is larger than the metal's own work of cohesion, so the work of adhesion is the latter. The work to part is the interface's, and a margin of under about 0.1 J/m² doesn't settle which would break first.", "notes_on_the_results": {"known_limit": "There is no Hubbard U, and no spin unless the metal is a magnet, so the oxide's metal ions at the cut face may be poorly described. "}, "run_times": ["search of a film's placings with PET-MAD (86 atoms): 69 s on 16 vCPUs (AMD EPYC).", "r²SCAN+rVV10 relaxation of a slab, 5 runs (32 to 86 atoms): 32 to 420 s each on 16 vCPUs (AMD EPYC)."]}